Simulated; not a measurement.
{"formula": "Mg2Se3O8", "space_group": "C2/c", "property": "large polarons", "method": {"name": "r²SCAN, by Fröhlich's model and Feynman's solution of it, from the band masses, the Born charges and the vibrations at Γ", "program": "dft", "known_error": "In our tests on six simple semiconductors and halides, the electrons' coupling lay within 20% of the value that follows from measurements in five (listed by Devreese, arXiv:cond-mat/0004497) and was half of it in CuCl (whose measured phonon we took from memory), and holes, edges of d or f bands and compounds of Pb, Bi or Po weren't tested."}, "notes": ["Spin–orbit coupling is left out. Where an edge is made of the levels of Se, other than s levels, it can change that carrier's mass severalfold, and the other values change with the mass.", "Masses are in electron masses, at the polar phonons' energy from each band edge, and α is the Fröhlich coupling. The model leaves out short-range forces, which can trap a carrier whatever its α.", "Here k is in the reciprocal vectors of the cell that is given.", "The remaining notes are on the crystal's structure and ground state.", "The gap in r²SCAN is typically 20 to 30% too narrow, by our tests."], "caution": "Some of these results are doubtful; see the notes after them.", "structure": {"cell": {"a": 12.593, "b": 5.251, "c": 11.558, "beta": 100.65}, "sites": [["Mg", "8f", 0.2355, 0.1637, 0.3567], ["Se", "4e", 0, 0.8831, 0.25], ["Se", "8f", 0.1463, 0.1405, 0.0682], ["O", "8f", 0.0773, 0.0771, 0.344], ["O", "8f", 0.1129, 0.1378, 0.637], ["O", "8f", 0.2035, 0.3171, 0.1875], ["O", "8f", 0.2421, 0.4929, 0.4664]], "relaxed_in": "r²SCAN", "starting_structure": "a guess, made by putting other elements into another crystal's structure, and relaxing or resizing it with learned potentials"}, "values": {"electron_frohlich_coupling": 8.71, "electron_polaron_binding_meV": null, "electron_polaron_mass_m_e": null, "hole_frohlich_coupling": null, "hole_polaron_binding_meV": null, "hole_polaron_mass_m_e": null, "mean_longitudinal_polar_phonon_meV": 36}, "ground_state": {"method": "r²SCAN", "program": "dft", "energy_above_hull_meV_per_atom": 21, "magnetic_order": "none"}, "notes_on_the_results": {"notes": ["ε∞ is 3.12 and ε₀ is too large to be sure of, and 1/ε∞ − 1/ε₀, as a mean over directions, is 0.291. The longitudinal polar modes that screen most lie between 9 and 102 meV. One mean stands for them only roughly.", "Electrons, at a point near k = (0, 0.4, 0): the conductivity mass is 1.3, and α uses ⟨√m⟩² = 1.8. Summed over the polar modes, α is 8.71, and with a mean phonon of 34 meV the length √(ħ/2mω) is 7.8 Å. The polaron is bound by 377 meV, and its mass is 370. With the band's anisotropy, the coupling is taken to add to the polaron's mass as α = 12.09 would in a round band. By direction and band, the masses run from about 0.50 to 8.2 or more, so one mass stands for them only roughly. The polaron's binding and mass count as no value, since so strongly coupled a carrier may well trap itself and hop, which a large polaron's model doesn't describe. At the zone-boundary point k = (0.5, 0.5, −0.5) the conduction bands are within 0.03 eV of this edge, which a parabola with that conductivity mass wouldn't be, so the electrons' values are rough.", "Holes, at the zone-boundary point k = (0.5, 0.5, −0.5): the conductivity mass is 3.5, and α uses ⟨√m⟩² = 4.5. Summed over the polar modes, α is 13.49, and with a mean phonon of 35 meV the length √(ħ/2mω) is 4.9 Å. The polaron is bound by 779 meV, and its mass is 4300. With the band's anisotropy, the coupling is taken to add to the polaron's mass as α = 16.60 would in a round band. By direction and band, the masses run from about 1.7 to 18 or more, so one mass stands for them only roughly. The polaron's binding and mass are unsure, since so strongly coupled a carrier may well trap itself and hop, which a large polaron's model doesn't describe. None of these numbers for the holes counts as a value, since in r²SCAN another valley at a point near k = (0.73, 0, −0.01), or a flat stretch of the band, lies within 0.05 eV of their edge, and the model leaves that out.", "The remaining notes are on the crystal's structure and ground state.", "Learned potentials relaxed some other structures of this formula and put them higher, and DFT didn't calculate them, so one may still be lower."]}, "run_times": {"this_property": ["r²SCAN DFPT Γ-point phonons, permittivity and Born charges with their ground state (26 atoms, 24 k-points, further k-points of its own for the field's response): 37 s on 16 vCPUs (AMD EPYC).", "r²SCAN single point with band energies, 5 runs (26 atoms, 24 k-points): from 8 s (bands at 30 k-points) to 28 s (bands at 189 k-points) on 16 vCPUs, summing to 75 s.", "Together these used 30 vCPU-minutes."]}}